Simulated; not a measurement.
{"formula": "KMnPuCl6", "space_group": "P-31c", "property": "magnetic ground state among collinear orders", "method": {"name": "r²SCAN+U+rVV10 (U = 1.7 eV on Mn)", "program": "dft", "known_error": "On oxides and halides with a U in our tests, it told rightly whether a magnet has a net moment or is an antiferromagnet in 158 of 184, missed measured ordered moments by 0.3 μB on average, and gave an order to 10 of 11 that really have none."}, "notes": ["The moments are spins alone, and a site's is that within a sphere whose radius is about 0.4 of its atom's shortest bond.", "The values with spin–orbit coupling rest on a further run, with no atom moved and the spins started along c. All the others leave it out. A small change in an actinide's spin doesn't show that the coupling matters little.", "A partly filled 5f shell has several states in r²SCAN, and a calculation can end in one that is up to 0.1 eV per atom above the lowest, with another gap and another ranking of the magnetic orders.", "The moments on plutonium are the spins alone, without the orbital moment, which opposes the spin and is usually as large or larger. The real moments on plutonium, and their order, may be quite different, or they may vanish. With five 5f electrons plutonium's real moment is about 1 μB at most, and with six it is zero, so a larger spin here doesn't mean a larger real moment.", "r²SCAN puts the filled 5f levels of plutonium too high and the empty ones too low, so the real gap may be much wider than r²SCAN's, as it was by 1.5 to 2 eV in our tests of three dioxides.", "With spin–orbit coupling a gap in r²SCAN+U+rVV10 is usually too narrow, so it needn't be nearer the real one than the gap without."], "caution": "Some of these results are doubtful; see the notes after them.", "values": {"magnetic_order": "antiferromagnetic", "kind_of_order_is_decided_in_this_method": true, "net_moment_μB_per_formula_unit": 0.0, "site_moments_μB": {"Mn": [4.5, -4.5], "Pu": [4.7, -4.7], "Cl": [0.04, -0.04]}, "with_spin_orbit": {"sizes_of_spin_moments_μB": {"Mn": 4.49, "Pu": 4.54}}, "without_it_on_the_same_k_points": {"sizes_of_spin_moments_μB": {"Mn": 4.5, "Pu": 4.7}}, "list_of_orders_from_another_structure_or_filling": [{"order": "spins opposed in 2/3 of the Mn–Pu pairs at 3.99 Å and none at 6.42 Å", "energy_meV_per_magnetic_atom": -140}, {"order": "spins opposed in 2/3 of the Mn–Pu pairs at 3.99 Å and all at 6.42 Å", "energy_meV_per_magnetic_atom": -140}, {"order": "spins opposed in 2/3 of the Mn–Pu pairs at 3.99 Å and half at 6.42 Å", "energy_meV_per_magnetic_atom": -140}, {"order": "spins opposed in 1/3 of the Mn–Pu pairs at 3.99 Å and all at 6.42 Å", "energy_meV_per_magnetic_atom": -139}, {"order": "the ground state's order (spins opposed in all of the Mn–Pu pairs at 3.99 Å and none at 6.42 Å)", "energy_meV_per_magnetic_atom": -7.0}, {"order": "Mn opposed to Pu (spins opposed in all of the Mn–Pu pairs at 3.99 Å and all at 6.42 Å)", "energy_meV_per_magnetic_atom": -6.9}, {"order": "parallel spins", "energy_meV_per_magnetic_atom": 0}]}, "structure": {"cell": {"a": 6.87, "c": 12.966}, "sites": [["K", "2b", 0, 0, 0], ["Mn", "2c", "1/3", "2/3", 0.25], ["Pu", "2d", "2/3", "1/3", 0.25], ["Cl", "12i", 0.02, 0.377, 0.1363]], "relaxed_in": "r²SCAN+U+rVV10 (U = 1.7 eV on Mn)", "starting_structure": "a calculated one from the Alexandria database"}, "ground_state": {"method": "r²SCAN+U+rVV10", "program": "dft", "energy_above_hull_meV_per_atom": 46}, "notes_on_the_results": {"notes": ["By their coarse meshes of k-points, the list's energies can be several meV off.", "Spins are opposed in all of the Mn–Pu pairs at 3.97 Å. The spins form alternating (100) layers, 2.0 to 4.0 Å apart.", "This is the lowest state found from 17 collinear starts. The list's distances and energies, per Mn or Pu atom, are from rougher runs with fewer k-points, on the structure to which parallel spins first relaxed. With the two compared states relaxed and with the full k-points, this state lies 5.3 meV per Mn or Pu atom below parallel spins. The order that is lowest in the list ends 1.8 meV per Mn or Pu atom above this one. The list leaves out further states, from −139 up. In the list, the states at −7.0, −6.9 and 0 are metals.", "The starting structure's symmetry leaves electrons in a partly filled degenerate level, which this order's lower symmetry splits. Parallel spins weren't found with the same distortion, so the small difference between the two may hold more than a coupling of the spins.", "A distortion to a lower symmetry strains the crystal by up to 0.6% and shifts atoms by up to 0.02 Å, which is averaged out in the structure that is given.", "The list is from before parallel spins gained 140 meV per Mn or Pu atom, so its differences hold much of that gain, and aren't couplings of the spins."]}}